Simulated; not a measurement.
{"formula": "FeUSe3", "space_group": "Cmcm", "property": "surface energy and band edges", "of": {"face": "(0 1 0)", "termination": "half a plane of Fe, with Se at 1.01 Å beneath it as cut"}, "method": {"name": "r²SCAN on a slab", "program": "dft", "known_error": "Magnets with a gap are untested, and on ten faces of other crystals ionisation energies were on average 0.8 eV too low in r²SCAN and 0.4 eV off in HSE06, and up to 1.7 and 1.1 too low."}, "notes": ["The slab was started in the crystal's magnetic order, and no other was tried at the face.", "Its f electrons can settle in other orbitals than the crystal's, which isn't checked directly. In our tests that moved a metal's surface energy by about 0.1 J/m², and made an oxide's far too high.", "The band edges are the crystal's own, and leave out the face's states in the gap.", "The moments are sizes, for each element's outermost atoms, however deep those lie. Each is within a sphere whose radius is about 0.4 of its atom's shortest bond, so a change in that bond at the face changes the value by that alone.", "The cut leaves half of one plane on each side, and a face that ends in a whole plane can have very different values.", "The cut breaks 16.5 Fe–Se (2.51 to 2.65 Å) bonds per nm², for the two new faces together.", "The slab's atoms weren't shaken in DFT, so any distortion that orders the orbitals at the face may have been missed. In our tests with a U on six faces whose ions have a choice of orbitals, shaking lowered two surface energies, by 12 and 23%.", "The slab is bare and stoichiometric. A learned potential (PET-OMat) chose its cut and starting positions, from which r²SCAN relaxed it, with its middle held. A reconstruction may have been missed.", "The remaining notes are on the crystal's structure and ground state.", "A partly filled 5f shell has several states in r²SCAN, and a calculation can end in one that is up to 0.1 eV per atom above the lowest, with another gap and another ranking of the magnetic orders.", "The ground state's moments on uranium are the spins alone, without the orbital moments that spin–orbit coupling brings. The real moments on uranium, and their order, may be quite different, or they may vanish.", "r²SCAN puts the filled 5f levels of uranium too high and the empty ones too low, so the real gap may be much wider than r²SCAN's.", "r²SCAN can choose the wrong magnetic order, or give one to a crystal that really has none."], "caution": "Some of these results are doubtful; see the notes after them.", "structure": {"cell": {"a": 3.962, "b": 12.073, "c": 9.196}, "sites": [["Fe", "4a", 0, 0, 0], ["U", "4c", 0, 0.2408, 0.25], ["Se", "4c", 0, 0.9165, 0.25], ["Se", "8f", 0, 0.3603, 0.5556]], "relaxed_in": "r²SCAN", "starting_structure": "a calculated one from the Materials Project", "slab": {"atoms": 60, "thickness_A": 18.1, "surface_cell": {"a": 7.92, "b": 9.2, "gamma": 90.0}}}, "values": {"surface_energy_J_per_m2": 0.42, "ionisation_energy_eV": 5.68, "electron_affinity_eV": 5.29, "gap_at_face_eV": 0.28, "filled_surface_states_above_valence_top_eV": 0.1, "tensile_surface_stress_averaged_over_directions_N_per_m": -1.9, "outer_atoms_move_out_from_slab_middle_A": {"Fe": -1.74}, "moment_within_spheres_of_topmost_atoms_μB": {"Fe": 3.05, "U": 1.94}, "their_moment_within_spheres_in_the_crystal_μB": {"Fe": 3.36, "U": 2.01}}, "ground_state": {"method": "r²SCAN", "program": "dft", "energy_above_hull_meV_per_atom": 34, "magnetic_order": "antiferromagnetic"}, "notes_on_the_results": {"notes": ["Relaxing forms new Fe–Se bonds of 2.45 Å in place of severed ones.", "It moves Fe atoms by up to 1.8 Å, so the values are of a face that has rearranged, and may no longer end as it was cut.", "A calculation of the band edges in HSE06 failed.", "The surface stress isn't converged with thickness: a thinner slab gives -2.2 N/m.", "The values leave out spin–orbit coupling, which takes the crystal's gap from 0.38 to 0.37 eV, and can move both band edges.", "The remaining notes are on the crystal's structure and ground state.", "The ground state's band edges weren't searched for again with spin–orbit coupling, so its gap with that may be too wide."]}, "run_times": {"this_property": ["The learned potential PET-OMat, first guess at the structure, which DFT may not use (20 atoms): 13 s on 4 vCPUs (AMD EPYC).", "The learned potential PET-OMat, screening and relaxations of candidate slabs, 2 runs: 2.9 min (at most 128 atoms, 1 face) and 7.9 min (at most 96 atoms, 12 faces) on 16 vCPUs (AMD EPYC).", "r²SCAN relaxation in a fixed cell, 2 runs (9 k-points, spin-polarised, cell with vacuum, 7 steps): 2.1 min (40 atoms) and 4.6 min (60 atoms) on 16 vCPUs (Intel Xeon).", "r²SCAN single point, 4 runs (spin-polarised): from 82 s (20 atoms, 96 k-points) to 3.1 min (40 atoms, 16 k-points, cell with vacuum) on 16 vCPUs, summing to 10 min.", "r²SCAN single point with band energies, 2 runs (spin-polarised): 45 s (20 atoms, 48 k-points, bands at 1 k-point) and 8.7 min (60 atoms, 16 k-points, bands at 14 k-points, cell with vacuum) on 16 vCPUs (Intel Xeon).", "r²SCAN single point with band energies (20 atoms, 20 k-points, bands at 1 k-point, spin-polarised): 1.9 min on 4 vCPUs (Intel Xeon).", "HSE06 single point with band energies, 2 runs (20 atoms, 20 k-points, bands at 2 k-points, spin-polarised): 21 to 24 min each on 16 vCPUs (Intel Xeon).", "PBEsol+U single point, 2 runs (20 atoms, 6 k-points, spin-polarised): 25 s to 4.0 min each on 4 vCPUs (AMD EPYC).", "PBEsol+U search for the lowest filling of the orbitals (20 atoms, 6 k-points, spin-polarised, light settings): 4.2 min on 4 vCPUs (AMD EPYC).", "HSE06 single point, with its SCF unconverged, 2 runs (40 atoms, 6 k-points, spin-polarised, cell with vacuum): 14 to 23 min each on 32 vCPUs (Intel Xeon).", "Together these used 42 vCPU-hours."]}}